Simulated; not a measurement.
{"formula": "Ba2Ti4O9F2", "space_group": "C2/m", "property": "Seebeck coefficient against doping and temperature", "of": {"carriers": "holes"}, "method": {"name": "Boltzmann equation at a constant relaxation time, on HSE06's bands with spin–orbit coupling, as our own script fitted them to its levels and r²SCAN's", "program": "The DFT code and BoltzTraP2 26.3.1", "known_error": "In our only tests with gaps over 1 eV in r²SCAN, on three oxides and TiCoSb, whose gaps reach 2.2 eV, it fell short of all 14 measured coefficients, typically by a third."}, "notes": ["BoltzTraP2 interpolated the bands from 240 k-points that symmetry leaves distinct, and misses further points near the edges by about 1 meV.", "Each mass is that of one parabolic band with as many holes and the same conductivity or Seebeck coefficient.", "The values without an axis are for grains of all orientations side by side. In so low a symmetry the axes are the conductivity's principal ones, which are found anew at each doping and temperature.", "While one sign of carrier conducts, the coefficient depends on how the relaxation time changes with energy, and not on its length. The second set of values has scattering in proportion to the density of states, which in doped crystals missed measurements by more, nearly always falling short, and sometimes had the wrong sign.", "Doping only moves the Fermi level in the static crystal's bands, which is crude at 10²¹ per cm³. Phonon drag and polarons are left out, and whether the crystal can be so doped or so heated isn't calculated.", "The remaining notes are on the crystal's structure and ground state.", "The gap in r²SCAN is typically 20 to 30% too narrow, by our tests."], "caution": "Some of these results are doubtful; see the notes after them.", "structure": {"cell": {"a": 14.779, "b": 3.906, "c": 10.372, "beta": 133.64}, "sites": [["Ba", "4i", 0.4267, 0, 0.1461], ["Ti", "4i", 0.1182, 0, 0.5467], ["Ti", "4i", 0.1665, 0, 0.2333], ["O", "2a", 0, 0, 0], ["O", "4i", 0.0618, 0, 0.6602], ["O", "4i", 0.1194, 0, 0.35], ["O", "4i", 0.3045, 0, 0.7565], ["O", "4i", 0.3536, 0, 0.4359], ["F", "4i", 0.2154, 0, 0.0759]], "relaxed_in": "r²SCAN", "starting_structure": "a guess, made by putting other elements into another crystal's structure, and relaxing or resizing it with learned potentials"}, "values": {"net_doping_per_cm3": [1e+18, 1e+19, 1e+20, 1e+21], "seebeck_coefficient_microvolt_per_K": {"300 K": [784, 586, 387, 188], "600 K": [826, 627, 429, 228], "900 K": [846, 647, 449, 248]}, "seebeck_coefficient_with_scattering_by_density_of_states_microvolt_per_K": {"300 K": [784, 586, 388, 191], "600 K": [830, 632, 433, 232], "900 K": [850, 652, 453, 253]}, "seebeck_coefficient_by_axis_microvolt_per_K": {"best conducting": {"300 K": [782, 583, 384, 184], "600 K": [817, 619, 420, 218], "900 K": [836, 637, 439, 237]}, "second": {"300 K": [804, 606, 411, 224], "600 K": [876, 678, 479, 278], "900 K": [887, 688, 490, 288]}, "third": {"300 K": [789, 591, 390, 185], "600 K": [826, 628, 429, 230], "900 K": [854, 656, 457, 258]}}, "conductivity_over_relaxation_time_1e18_per_ohm_m_s": {"300 K": [0.0047, 0.047, 0.47, 4.8], "600 K": [0.0046, 0.046, 0.46, 4.5], "900 K": [0.0042, 0.042, 0.42, 4.1]}, "conductivity_over_relaxation_time_by_axis_1e18_per_ohm_m_s": {"best conducting": {"300 K": [0.012, 0.12, 1.2, 12], "600 K": [0.011, 0.11, 1.1, 11], "900 K": [0.0095, 0.095, 0.95, 9.2]}, "second": {"300 K": [0.0013, 0.013, 0.13, 1.4], "600 K": [0.0018, 0.018, 0.18, 1.9], "900 K": [0.0021, 0.021, 0.21, 2.2]}, "third": {"300 K": [0.0011, 0.011, 0.11, 1.1], "600 K": [0.0011, 0.011, 0.11, 1.1], "900 K": [0.001, 0.01, 0.1, 0.98]}}, "fermi_level_below_the_valence_band_top_eV": {"300 K": [-0.18, -0.12, -0.06, 0.01], "600 K": [-0.4, -0.28, -0.16, -0.03], "900 K": [-0.63, -0.45, -0.27, -0.08]}, "conductivity_mass_in_electron_masses": {"300 K": [6.0, 6.0, 6.0, 5.9], "600 K": [6.2, 6.2, 6.2, 6.2], "900 K": [6.7, 6.7, 6.7, 6.8]}, "seebeck_mass_in_electron_masses": {"300 K": [9.5, 9.5, 9.4, 8.6], "600 K": [6.6, 6.6, 6.5, 6.1], "900 K": [5.1, 5.1, 5.1, 4.8]}, "highest_power_factor_over_relaxation_time_1e10_W_per_m_K2_s": {"300 K": 17, "600 K": 23, "900 K": 25}, "doping_at_that_power_factor_per_cm3": {"300 K": 1e+21, "600 K": 1e+21, "900 K": 1e+21}, "seebeck_coefficient_at_that_power_factor_microvolt_per_K": {"300 K": 188, "600 K": 228, "900 K": 248}, "gap_of_these_bands_eV": 4.11}, "ground_state": {"method": "r²SCAN", "program": "dft", "energy_above_hull_meV_per_atom": 2, "magnetic_order": "none"}, "notes_on_the_results": {"notes": ["The holes are so heavy that they may hop rather than move in bands, which the calculation assumes.", "The bands are r²SCAN's, corrected by a fit to HSE06's own levels at 42 k-points. Near the edges the fit misses a point that is left out of it by about 2 meV, on average.", "The bands have a gap of 4.11 eV, against a gap of 2.92 eV in r²SCAN with spin–orbit coupling.", "Within 0.3 eV of their top, the valence bands have maxima at the zone-boundary point k = (0.5, 0.5, 0) (one valley) and at the zone-boundary point k = (0.5, 0.5, 0) (2 valleys, 0.03 eV lower). Here k is in the reciprocal axes of the conventional cell. Valleys with a barrier of under 15 meV between them count as one.", "The highest power factor is sought among the dopings of 10¹⁷ to 10²¹ per cm³ that give the coefficient the carriers' own sign, and leave the Fermi level within 0.5 eV of the gap. At 300, 600 and 900 K it is still rising at one of those limits."]}, "run_times": {"this_property": ["r²SCAN+SOC single point with band energies, 5 runs (17 atoms, 48 k-points): from 9 s (bands at 12 k-points) to 30 s (bands at 100 k-points) on 16 vCPUs (AMD EPYC), summing to 1.7 min.", "Gaussian-process model of a hybrid's correction to the bands, 3 runs: 2 to 3 s each on 4 vCPUs, summing to 7 s.", "HSE06+SOC single point with band energies, 2 runs (17 atoms, 24 k-points, light settings): 1.9 min (bands at 12 k-points) and 3.1 min (bands at 18 k-points) on 16 vCPUs (AMD EPYC).", "BoltzTraP2, band interpolation and Boltzmann transport (17 atoms, 15 bands, 240 irreducible k-points): 5 s on 4 vCPUs (AMD EPYC).", "BoltzTraP2, band interpolation and search for valleys (17 atoms, 15 bands, 240 irreducible k-points): 3 s on 4 vCPUs (AMD EPYC).", "Together these used 1.8 vCPU-hours."]}}